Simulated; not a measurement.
{"formula": "InSbS3", "space_group": "Pnma", "property": "point defect", "of": {"defect": "interstitial H"}, "method": {"name": "r²SCAN+rVV10 supercell at one k-point, searched from several starting structures in PBEsol, corrected for its size, and set against HSE06's band edges, with the energies of the states that are stable or nearly so from a larger supercell of 120 atoms", "program": "VASP 6.6.1, with our DFT code for the band edges and the permittivity, and pydefect 0.10.1 for the correction", "known_error": "Hydrogen's levels were 0.07 eV from measured ones on average in eight semiconductors; formation energies were 0.5 eV off for Schottky and Frenkel pairs, nearly all in halides, and a like calculation of neutral oxygen vacancies was 0.8 eV off; those tests had no larger supercell."}, "notes": ["Charges from +1 to −1 were calculated, in a supercell of 60 atoms whose images lie 10.1 Å apart. There, at one mean-value k-point, away from Γ, VASP relaxed 24 defect structures with PBEsol, and then, with r²SCAN+rVV10, the best at each charge that the defect held. A relaxation stops, often at its first step in the second functional, once it is predicted to gain under 4 meV more in the first or 8 meV in the second, and that gain is counted. One that runs out of steps may have up to 50 meV left. The size correction (after Kumagai and Oba) uses a static permittivity of 16 to 37 by axis.", "Only its likeliest places were calculated, so a lower one may have been missed. Only the nearest neighbours are listed, so longer bonds may be left out.", "The remaining notes are on the crystal's structure and ground state.", "The gap in r²SCAN+rVV10 is typically 20 to 30% too narrow, by our tests."], "caution": "The crystal's structure or ground state is in some doubt; see the notes after the results.", "structure": {"cell": {"a": 9.325, "b": 3.824, "c": 13.277}, "sites": [["In", "4c", 0.1526, 0.25, 0.0438], ["Sb", "4c", 0.0268, 0.25, 0.6505], ["S", "4c", 0.001, 0.25, 0.8833], ["S", "4c", 0.1587, 0.25, 0.484], ["S", "4c", 0.3094, 0.25, 0.2082]], "relaxed_in": "r²SCAN+rVV10", "starting_structure": "a calculated one from the Materials Project"}, "values": {"host_band_gap_eV": 2.14, "stable_charges": [1, -1], "transition_levels": [{"charges": "+1/-1", "above_valence_band_eV": 1.83, "below_conduction_band_eV": 0.3}], "formation_energy_with_fermi_level_at_valence_band_top_eV": {"+1": -0.39, "0": 1.6, "-1": 3.28}, "formation_energy_with_fermi_level_in_mid_gap_eV": 0.68, "growth_for_these_energies": {"favours_the_defect": "most", "chemical_potentials_from_elements_at_0_K_eV": {"H": -0.71}, "in_equilibrium_with": ["H₂ gas at 1000 K and 1 bar"]}, "capture_of_a_carrier": {"charge_before": -1, "captures": "hole", "zero_phonon_line_eV": 1.68, "relaxation_energy_eV": 1.32, "mean_phonon_energy_meV": null, "huang_rhys_factor": null, "classical_barrier_to_nonradiative_capture_eV": null, "emission_peak_if_radiative_eV": null, "emission_width_at_300_K_eV": null}}, "ground_state": {"method": "r²SCAN+rVV10", "program": "our DFT code", "energy_above_hull_meV_per_atom": 0, "magnetic_order": "none"}, "notes_on_the_results": {"notes": ["Aligned by the mean electrostatic potential, HSE06's valence-band top lies 0.30 eV below r²SCAN+rVV10's, and its conduction-band bottom 0.21 eV above r²SCAN+rVV10's, whose gap is 1.62 eV with the supercell's settings. These values leave out spin–orbit coupling, which narrows the ground state's gap by 0.03 eV. Unless it is said below, a deep level stays put while those edges move, so its depth changes by that edge's shift.", "With r²SCAN+rVV10, VASP also relaxed the states that are stable or nearly so in a larger supercell, of 120 atoms whose images lie 14.8 Å apart, and corrected them likewise. That changed their energies by −0.02 eV at +1, +0.02 eV at 0 and −0.04 eV at −1. The results include those changes, while the structures, the relaxation that follows a capture and any other state's energy are the first cell's. Counting from the valence-band top, the first cell alone gave (+1/−1) at 1.84 eV.", "The level (+1/−1) takes more than one electron at once (negative U), and there the charge 0 lies 0.16 eV higher.", "At a charge of +1, it has 1 S at 1.37 Å. At a charge of −1, it has 1 Sb at 1.80 Å.", "At a charge of −1 the defect can capture a hole from the valence-band top, which frees 1.68 eV. The atoms then rearrange, by 9.8 amu^½ Å in mass-weighted distance, and give 1.32 eV to phonons, so the emission peaks at 0.35 eV. Of that relaxation, 0.11 eV is the correction for the cell's size, mostly for the ions' polarisation beyond it. The motion and its forces are only those within the cell. An atom moves by 1.5 Å or more, so that distance is too long if a like site lies nearer. By the forces that set off that motion, the phonons' mean energy is 17 meV, and so the Huang–Rhys factor is 77. That makes the band 0.35 eV wide at half its height in the cold, and 0.63 eV at 300 K. The two states' parabolas cross 0.02 eV up, which is the classical barrier to capture without light. Any error in HSE06's gap passes into these energies. This capture is at the level (0/−1), 1.68 eV above the valence-band top and 0.46 eV below the conduction-band bottom. That isn't among the levels above, since the state at a charge of 0 misses being stable by 0.16 eV where it comes nearest. In that state, with one unpaired electron and 49% of the atoms' spin on one Sb, it has 1 S at 1.38 Å. One pair of parabolas doesn't describe so long a move, so the phonons' energy, the Huang–Rhys factor and the barrier can't be trusted. By these energies so much of what the capture frees goes to phonons that it would hardly give light, so its peak and width are only for information. In our tests in GaN, this method's emission peaks were 0.15 to 0.9 eV too low.", "H₂ is taken as no richer than at 1000 K and 1 bar, and all else is at 0 K. Steam and hydrogen's other gaseous compounds are counted only as solids at 0 K, so in a crystal that hydrogen reduces easily the true formation energy is higher. With the Fermi level less than 0.39 eV above the valence-band top its energy is below zero, so it would form until it had pushed the Fermi level back.", "The remaining notes are on the crystal's structure and ground state.", "Learned potentials relaxed some other structures of this formula and put them higher, and DFT didn't calculate them, so one may still be lower."]}, "run_times": {"this_property": ["Our DFT code, r²SCAN single point, 2 runs (20 atoms): 11 s (20 k-points) and 27 s (84 k-points) on 4 vCPUs (AMD EPYC).", "Our DFT code, r²SCAN single point with band energies, 2 runs (20 atoms, 20 k-points): 8 s (bands at 24 k-points) and 14 s (bands at 67 k-points) on 16 vCPUs (AMD EPYC).", "Our DFT code, r²SCAN single point with band energies (20 atoms, 48 k-points, bands at 4 k-points): 20 s on 4 vCPUs (AMD EPYC).", "Our DFT code, HSE06 single point with band energies (20 atoms, 24 k-points, bands at 7 k-points): 4.7 min on 16 vCPUs (AMD EPYC).", "Our DFT code, r²SCAN DFPT Γ-point phonons, permittivity and Born charges with their ground state (20 atoms, 36 k-points, further k-points of its own for the field's response): 95 s on 16 vCPUs (AMD EPYC).", "pydefect, finite-size charge corrections, 26 runs: 2 to 3 s each on 4 vCPUs (AMD EPYC), summing to 75 s.", "Its runs, timed or not, include those on the perfect crystal, and any on an element, but not those behind its hull of competing phases."]}}